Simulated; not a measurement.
{"formula": "FeNiGe", "space_group": "P2_1/m", "property": "Bader charges", "method": {"name": "r²SCAN, with Bader's analysis of the density", "program": "our DFT code", "known_error": "In our tests on over 100 crystals, our DFT code's and VASP's mean charges of an element differed by 0.01 e in the median, and by about 0.3 e at most, in perchlorates, where our DFT code's match a calculation with all the electrons."}, "notes": ["A Bader charge is not an oxidation state: in a salt it's usually smaller, and in an alloy it also counts how the atoms share the space.", "Our own script averages the atoms' charges, and gives any maximum of the density on a bond between two like atoms of a non-metal or metalloid to those atoms.", "Electrons between the atoms, as in an electride, count as an atom's unless the density has a maximum there.", "The remaining notes are on the crystal's structure and ground state.", "r²SCAN puts the magnetic metals Cr, Fe and Co too low in energy beside many of their compounds, so one that has been made can seem unstable, most of all where that element is among its competing phases.", "r²SCAN can give a metal moments that are too large, or that the real one lacks, and can choose the wrong order."], "caution": "The crystal's structure or ground state is in some doubt; see the notes after the results.", "structure": {"cell": {"a": 3.818, "b": 3.177, "c": 6.152, "beta": 99.67}, "sites": [["Fe", "2e", 0.2517, 0.25, 0.0071], ["Ni", "2e", 0.6666, 0.25, 0.661], ["Ge", "2e", 0.8295, 0.25, 0.3064]], "relaxed_in": "r²SCAN", "starting_structure": "a calculated one from the Alexandria database"}, "values": {"mean_charges_e": {"Fe": 0.24, "Ni": -0.17, "Ge": -0.07}, "mean_basin_volumes_Å3": {"Fe": 10.9, "Ni": 11.8, "Ge": 14.1}}, "ground_state": {"method": "r²SCAN", "program": "our DFT code", "energy_above_hull_meV_per_atom": 65, "magnetic_order": "ferromagnetic"}, "notes_on_the_results": {"notes": ["The remaining notes are on the crystal's structure and ground state.", "Another structure of this formula, one from the Materials Project in space group P6_3/mmc, lies 13 meV per atom below the crystal."]}, "run_times": {"this_property": ["Our DFT code, r²SCAN single point with Bader charges (6 atoms, 1,200 k-points, spin-polarised): 60 s on 16 vCPUs (Intel Xeon)."]}}